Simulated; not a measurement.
{"formula": "Ca2PaPuN4", "space_group": "P2/m", "property": "band gap", "method": {"name": "HSE06, without phonons or spin–orbit coupling", "program": "dft"}, "notes": ["HSE06 exaggerates a metal's splitting of the spins, and can make a half-metal of one that really has no such gap, or no moments.", "The calculation keeps the crystal's symmetry, so it could miss a gap that needs orbitals or charges to order, or atoms to pair.", "The remaining notes are on the crystal's structure and ground state.", "Few compounds of Pa have been made, so a missing competing phase is likelier than usual.", "A partly filled 5f shell has several states in r²SCAN, and a calculation can end in one that is up to 0.1 eV per atom above the lowest, with another gap and another ranking of the magnetic orders. In our tests, r²SCAN's volumes for metals with moments on plutonium ran from 6% too small to 10% too large.", "The ground state's moments on plutonium are the spins alone, without the orbital moments that spin–orbit coupling brings. The real moments on plutonium, and their order, may be quite different, and in many such metals they vanish.", "DFT can miss strong correlation in the 5f bands of protactinium and plutonium, so the real states at the Fermi level may be quite different.", "r²SCAN can give a metal moments that are too large, or that the real one lacks, and can choose the wrong order."], "caution": "Some of these results are doubtful; see the notes after them.", "structure": {"cell": {"a": 6.05, "b": 3.554, "c": 6.115, "beta": 109.6}, "sites": [["Ca", "1a", 0, 0, 0], ["Ca", "1f", 0, 0.5, 0.5], ["Pa", "1e", 0.5, 0.5, 0], ["Pu", "1g", 0.5, 0, 0.5], ["N", "2m", 0.2801, 0, 0.7734], ["N", "2n", 0.2813, 0.5, 0.2452]], "relaxed_in": "r²SCAN", "starting_structure": "a calculated one from the Alexandria database"}, "values": {"band_gap_eV": 0.0, "gap_of_one_spin_eV": 2.51}, "ground_state": {"method": "r²SCAN", "program": "dft", "energy_above_hull_meV_per_atom": 36, "band_gap_eV": 0.0, "band_gap_with_spin_orbit_eV": 0.0, "magnetic_order": "ferromagnetic"}, "notes_on_the_results": {"notes": ["The bands touch, cross or nearly do, so any gap is under 0.05 eV.", "The band edges aren't followed once the gap has closed, so how far the bands overlap or have crossed is unknown.", "It is a half-metal in HSE06: the minority spin has a gap of 2.51 eV, with the Fermi level about 2.2 eV above the gap's lower edge.", "In r²SCAN it isn't a half-metal.", "The remaining notes are on the crystal's structure and ground state.", "The ground state's bands, in r²SCAN, touch or overlap only slightly, and that functional can close a real gap.", "Spin–orbit coupling takes the ground state's density of states at the Fermi level from 0.09 to 0.15 per eV per atom."], "on_the_method": {"known_error": "In our tests HSE06 and r²SCAN disagreed on which magnets are half-metals, as on Co₂MnSi and Co₂FeSi, and we have no test of one spin's gap against measurement."}}, "run_times": {"this_property": ["HSE06 single point with band energies, 2 runs (8 atoms, 128 k-points, bands at 8 k-points, spin-polarised): 7.9 to 11 min each on 16 vCPUs (Intel Xeon).", "PBEsol+U single point, 3 runs (8 atoms, 16 k-points, spin-polarised): 12 to 15 s each on 4 vCPUs (Intel Xeon), summing to 40 s.", "PBEsol+U search for the lowest filling of the orbitals (8 atoms, 16 k-points, spin-polarised, light settings): 31 s on 4 vCPUs (Intel Xeon).", "Together these used 5.1 vCPU-hours."]}}